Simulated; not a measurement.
{"formula": "NbPt3", "space_group": "P2_1/m", "property": "relaxed structure and ground state", "method": {"name": "AM05", "program": "VASP 6.6.1", "in_general": "The crystal is relaxed with density functional theory in VASP, a plane-wave PAW code, using AM05, a GGA functional, with spin. DFT starts from a learned potential's guess (PET-MAD or PET-OMat) where that lies near the starting structure, and from the starting structure too where the guess goes far. A few collinear magnetic orders are tried wherever a moment survives, and the relaxation keeps the starting symmetry unless such an order lowers it. All this is at 0 K, for perfectly ordered crystals, without zero-point energy, spin–orbit coupling, a Hubbard U or long-range dispersion forces. VASP gives the energies, forces and stresses, and our own optimiser moves the atoms and the cell, with the stress corrected for the finite cutoff."}, "structure": {"cell": {"a": 4.86, "b": 5.527, "c": 9.261, "beta": 100.68}, "sites": [["Nb", "2e", 0.12, 0.25, 0.3773], ["Nb", "2e", 0.2874, 0.25, 0.8727], ["Pt", "2e", 0.7073, 0.25, 0.1278], ["Pt", "2e", 0.8894, 0.25, 0.6241], ["Pt", "4f", 0.208, 0.0014, 0.123], ["Pt", "4f", 0.3804, 0.501, 0.6259]], "relaxed_in": "AM05", "starting_structure": "a calculated one from the Materials Project", "before_relaxation": {"space_group": "P2_1/m", "cell": {"a": 4.908, "b": 5.582, "c": 9.37, "beta": 100.65}, "sites": [["Nb", "2e", 0.1201, 0.25, 0.3779], ["Nb", "2e", 0.2867, 0.25, 0.8724], ["Pt", "2e", 0.7069, 0.25, 0.1278], ["Pt", "2e", 0.8907, 0.25, 0.6246], ["Pt", "4f", 0.2083, 0.0016, 0.1228], ["Pt", "4f", 0.3809, 0.5009, 0.6259]]}}, "values": {"volume_Å3_per_atom": 15.28, "density_g_per_cm3": 18.42, "formation_energy_eV_per_atom": -0.689, "band_gap_eV": 0.0, "magnetic_order": "none"}, "notes_on_the_results": {"notes": ["Relaxed NbPt₃: space group P2_1/m, 16 atoms in the primitive cell, 15.28 Å³ per atom, 18.42 g/cm³", "Neighbours: Nb1 has 12 Pt at 2.73 to 2.83 Å [anticuboctahedron]. Nb2 has 12 Pt at 2.72 to 2.82 Å [cuboctahedron]. Pt1 has 8 Pt (2 at 2.76, 2 at 2.78 and 4 at 2.80 Å) and 4 Nb (2 at 2.76, 1 at 2.77 and 1 at 2.82 Å) [cuboctahedron]. Pt2 has 4 Nb (1 at 2.72, 1 at 2.73 and 2 at 2.76 Å) and 8 Pt (2 at 2.76, 2 at 2.80 and 4 at 2.84 Å) [anticuboctahedron]. Pt3 has 8 Pt at 2.75 to 2.84 Å and 4 Nb at 2.78 to 2.83 Å [cuboctahedron]. Pt4 has 8 Pt at 2.75 to 2.84 Å and 4 Nb (2 at 2.78, 1 at 2.79 and 1 at 2.80 Å) [anticuboctahedron]. The shortest Nb–Nb distance is 3.89 Å.", "Formation energy: −0.689 eV per atom, from bcc Nb (space group Im-3m) and fcc Pt (space group Fm-3m).", "Magnetism: no moments. No lower state came from starting with parallel spins.", "Band gap (AM05): none, so it is a metal. The density of states at the Fermi level, averaged over about 0.1 eV, is 0.44 per eV per atom."]}, "run_times": {"this_calculation": ["VASP, AM05 single point, 4 runs (16 atoms): from 83 s (24 k-points, spin-polarised, light settings) to 3.1 min (192 k-points) on 32 vCPUs (AMD EPYC), summing to 8.3 min.", "The learned potential PET-OMat, finite-difference Hessian to precondition DFT's relaxation (16 atoms): 10 s on 4 vCPUs (AMD EPYC).", "VASP, AM05 relaxation (16 atoms, 90 k-points, 4 steps): 4.7 min on 32 vCPUs (AMD EPYC).", "VASP, AM05 single point with band energies (16 atoms, 192 k-points, bands at 168 k-points): 20 min on 32 vCPUs (AMD EPYC).", "Together these used 18 vCPU-hours."]}}